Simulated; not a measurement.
{"formula": "Ag3Au6Al", "space_group": "P2_1/m", "property": "band gap", "method": {"name": "HSE06, without phonons or spin–orbit coupling", "program": "dft", "known_error": "In our tests HSE06 closed several narrow gaps, of up to 0.3 eV, and an optical one of 0.75 eV. A zero can also be false where the real crystal has a lower symmetry."}, "values": {"band_gap_eV": 0.0, "band_gap_with_spin_orbit_eV": null}, "structure": {"cell": {"a": 9.018, "b": 4.147, "c": 9.194, "beta": 92.29}, "sites": [["Ag", "2e", 0.0517, 0.25, 0.4014], ["Ag", "2e", 0.252, 0.25, 0.0162], ["Ag", "2e", 0.8464, 0.25, 0.7901], ["Au", "2e", 0.1505, 0.25, 0.7012], ["Au", "2e", 0.3766, 0.25, 0.3294], ["Au", "2e", 0.5486, 0.25, 0.8889], ["Au", "2e", 0.6554, 0.25, 0.1869], ["Au", "2e", 0.7308, 0.25, 0.4921], ["Au", "2e", 0.9516, 0.25, 0.0972], ["Al", "2e", 0.4355, 0.25, 0.619]], "relaxed_in": "r²SCAN", "starting_structure": "a calculated one from the Alexandria database"}, "ground_state": {"method": "r²SCAN", "program": "dft", "energy_above_hull_meV_per_atom": 14, "band_gap_eV": 0.0, "band_gap_with_spin_orbit_eV": 0.0, "magnetic_order": "none"}, "notes_on_the_results": {"notes": ["HSE06 with spin–orbit coupling wasn't run, since so plain a metal would have no gap with it either."]}, "run_times": {"this_property": ["HSE06 single point with band energies (20 atoms, 48 k-points, bands at 12 k-points): 50 s on 16 vCPUs (AMD EPYC)."]}}